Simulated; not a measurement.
{"formula": "CaInTaO5", "space_group": "C2/c", "property": "spin–orbit splittings at the band edges", "method": {"name": "r²SCAN with spin–orbit coupling", "program": "dft", "known_error": "In our tests on 11 semiconductors with no atom heavier than tellurium, r²SCAN's split-off energies were typically 5% under the measured ones (in Carrier and Wei, arXiv:cond-mat/0403409), while its gaps are usually too narrow, and its spin splittings have had only one test against measurement (Sakano et al., arXiv:1205.3005)."}, "notes": ["The bands, and so the gap, were made self-consistent with spin–orbit coupling, with no atom moved.", "The crystal has an inversion, which with time reversal keeps every level twofold, so no band's spins are split.", "Coordinates of k are in the reciprocal axes of the conventional cell.", "The remaining notes are on the crystal's structure and ground state.", "In a wide-gap oxide of Ti, V, Nb, Ta, Mo or W, the gap in r²SCAN is typically 0 to 15% below the measured edge of absorption, by our tests."], "caution": "The crystal's structure or ground state is in some doubt; see the notes after the results.", "structure": {"cell": {"a": 7.721, "b": 9.151, "c": 7.776, "beta": 118.78}, "sites": [["Ca", "4e", 0, 0.3053, 0.25], ["In", "4e", 0, 0.6631, 0.25], ["Ta", "4a", 0, 0, 0], ["O", "4e", 0, 0.0415, 0.25], ["O", "8f", 0.0147, 0.2172, 0.5367], ["O", "8f", 0.2091, 0.4977, 0.8631]], "relaxed_in": "r²SCAN", "starting_structure": "a calculated one from the Open Quantum Materials Database"}, "values": {"r²SCAN_gap_without_the_coupling_eV": 3.2, "r²SCAN_gap_with_the_coupling_eV": 3.2, "valence_top_at": "near k = (0.5, 0, −0.04)", "conduction_bottom_at": "Γ", "valence_spin_splitting_meV": 0, "valence_spin_splitting_coefficient_α_eV_Å": 0, "conduction_spin_splitting_meV": 0, "conduction_spin_splitting_coefficient_α_eV_Å": 0}, "ground_state": {"method": "r²SCAN", "program": "dft", "energy_above_hull_meV_per_atom": 126, "magnetic_order": "none"}, "notes_on_the_results": {"notes": ["Without the coupling, neither edge is a threefold level that lies clear of the other bands, so no split-off energy is given.", "The remaining notes are on the crystal's structure and ground state.", "The crystal's relaxation moved far from the starting structure."]}, "run_times": {"this_property": ["r²SCAN+SOC single point with band energies (16 atoms, 36 k-points, with a search for the band edges over many further k-points): 11 s on 16 vCPUs (AMD EPYC)."]}}